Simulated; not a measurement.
{"formula": "Tm2O2S", "space_group": "P-3m1", "property": "refractive index and optical absorption", "method": {"name": "r²SCAN by independent particles, moved to HSE06's gap, without excitons, local fields, phonons or spin–orbit coupling", "program": "our DFT code"}, "notes": ["The 4f electrons of Tm are held in the core, so every transition from or to them is missing, and the real crystal can absorb light below these onsets.", "The remaining notes are on the crystal's structure and ground state.", "Tm is calculated as trivalent, with its 4f electrons held in the core, so their moment and levels are left out. Its PAW file is pslibrary's, regenerated with an added f projector that was set by agreement with VASP.", "The gap in r²SCAN is usually too narrow, but the 4f levels that are left out, above all Pr's and Tb's, can really lie inside a wide gap, and make the real one narrower still."], "caution": "The crystal's structure or ground state is in some doubt; see the notes after the results.", "structure": {"cell": {"a": 3.714, "c": 6.49}, "sites": [["Tm", "2d", "1/3", "2/3", 0.284], ["O", "2d", "1/3", "2/3", 0.6289], ["S", "1a", 0, 0, 0]], "relaxed_in": "r²SCAN", "starting_structure": "a measured one from the Crystallography Open Database"}, "values": {"refractive_index_at_long_wavelengths": 2.15, "electronic_permittivity": 4.63, "refractive_index_at_589_nm": 2.2, "birefringence_at_long_wavelengths": 0.002, "birefringence_at_589_nm": 0.001, "abbe_number": 32, "onset_of_direct_absorption_at_1_per_μm_eV": 4.79, "onset_above_band_gap_eV": 0.61, "onset_of_direct_absorption_at_10_per_μm_eV": 5.66, "direct_absorption_at_589_nm_per_μm": 0, "efficiency_of_an_ideal_solar_cell_0.5_μm_thick_by_direct_absorption_percent": 0.0}, "ground_state": {"method": "r²SCAN", "program": "our DFT code", "energy_above_hull_meV_per_atom": 0, "magnetic_order_without_4f_moments": "none"}, "notes_on_the_results": {"notes": ["Every transition is moved up by 0.63 eV, which makes the least direct gap 4.27 eV, as in HSE06. The band gap in HSE06 is 4.18 eV, and without phonons nothing is absorbed between the two.", "The transition across r²SCAN's least direct gap, at Γ, is weak: its Kane energy 2|p|²/m is 0.02 eV, as a mean over polarisations (0.03 across c and 0.00 along c). That is summed over the 2 transitions within about 0.03 eV of the lowest. The first transition at that point whose mean Kane energy is 1 eV or more lies 0.38 eV higher.", "Direct absorption that is under 1 per μm, but can still matter in a thick piece, begins at the least direct gap of 4.27 eV.", "Some polarisation reaches 1 per μm at 4.67 eV, and at 4.95 eV all of them do, a spread of 0.28 eV. By axis, it is first reached at 4.95 eV across c and 4.67 eV along c.", "Up to 11 eV, the mean ε₂, smoothed, has a peak of 10 at 8.5 eV.", "The onsets share the error of HSE06's gap. In our tests on crystals other than halides to which it gave 4 to 6 eV, HSE06 missed 14 measured band gaps by 0.4 eV on average, nearly always too narrow, and 28 edges of absorption by as much, either way.", "The remaining notes are on the crystal's structure and ground state.", "Learned potentials relaxed some other structures of this formula and put them higher, and DFT didn't calculate them, so one may still be lower."], "on_the_method": {"known_error": "We have no test with 4f electrons held in the core, and in our tests on 54 other crystals with direct gaps over 1.2 eV, it missed the refractive index measured below the gap by 3% on average."}}, "run_times": {"this_property": ["Our DFT code, HSE06 single point with band energies (5 atoms, 75 k-points, bands at 3 k-points): 16 s on 16 vCPUs (AMD EPYC).", "Our DFT code, r²SCAN single point with independent-particle optics, 2 runs (5 atoms, 243 k-points): 4 s (1 k-point for the optics, 20 empty bands) and 30 s (27 empty bands) on 4 vCPUs (AMD EPYC).", "Together these used 6.5 vCPU-minutes."]}}